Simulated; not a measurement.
{"formula": "C19H13Br2N3O2", "space_group": "C2/c", "property": "refractive index and optical absorption", "method": {"name": "r²SCAN+rVV10 by independent particles, moved to HSE06's gap, without excitons, local fields, phonons or spin–orbit coupling", "program": "dft", "known_error": "In our tests on three crystals of molecules or rare-gas atoms the refractive index was 6 to 9% too high, partly because their relaxed cells are denser than the measured ones."}, "notes": ["Local fields, which are strong in a molecule or a molecular ion, would lower the index most along its bonds, and can halve the birefringence, though they hardly changed a carbonate's.", "The onsets rest on HSE06's gap, which is too narrow in such crystals, and leave out excitons, which lower a real edge and so take back much of that error, or reverse it. In our two tests, that gap lay 0.3 and 0.4 eV above the measured edge of absorption.", "Coordinates of k are in the reciprocal axes of the conventional cell.", "The remaining notes are on the crystal's structure and ground state.", "In a crystal of molecules, the gap in r²SCAN+rVV10 was typically 35 to 45% narrower than by G₀W₀ in our tests."], "values": {"refractive_index_at_long_wavelengths": 1.85, "electronic_permittivity": 3.41, "refractive_index_at_589_nm": 1.92, "refractive_index_at_589_nm_by_polarisation": {"at 47° from c": 1.56, "at 29° from a": 2.04, "along b": 2.13}, "birefringence_at_long_wavelengths": 0.477, "birefringence_at_589_nm": 0.566, "abbe_number": 13, "onset_of_direct_absorption_at_1_per_μm_eV": 3.56, "onset_above_band_gap_eV": 0.06, "onset_of_direct_absorption_at_10_per_μm_eV": 3.71, "direct_absorption_at_589_nm_per_μm": 0, "efficiency_of_an_ideal_solar_cell_0.5_μm_thick_by_direct_absorption_percent": 1.1}, "structure": {"cell": {"a": 9.447, "b": 22.469, "c": 8.64, "beta": 107.87}, "sites": [["C", "4e", 0, 0.1611, 0.25], ["C", "8f", 0.0489, 0.3972, 0.536], ["C", "8f", 0.0661, 0.3398, 0.486], ["C", "8f", 0.0792, 0.0681, 0.1731], ["C", "8f", 0.0817, 0.13, 0.1681], ["C", "8f", 0.1316, 0.4431, 0.4992], ["C", "8f", 0.1677, 0.0331, 0.088], ["C", "8f", 0.1655, 0.327, 0.4011], ["C", "8f", 0.229, 0.4314, 0.4094], ["C", "8f", 0.2458, 0.373, 0.3617], ["H", "4e", 0, 0.2093, 0.25], ["H", "8f", 0.0318, 0.4066, 0.9015], ["H", "8f", 0.1203, 0.488, 0.5383], ["H", "8f", 0.1477, 0.1522, 0.1026], ["H", "8f", 0.1483, 0.0349, 0.7309], ["H", "8f", 0.1791, 0.282, 0.3628], ["H", "8f", 0.1792, 0.1361, 0.7086], ["O", "8f", 0.2135, 0.0561, 0.9831], ["N", "4e", 0, 0.0377, 0.25], ["N", "8f", 0.1902, 0.0242, 0.6391], ["Br", "8f", 0.0572, 0.2783, 0.9746]], "relaxed_in": "r²SCAN+rVV10", "starting_structure": "a measured one from the Crystallography Open Database"}, "ground_state": {"method": "r²SCAN+rVV10", "program": "dft", "energy_above_hull_meV_per_atom": 280, "magnetic_order": "none"}, "notes_on_the_results": {"notes": ["Every transition is moved up by 0.74 eV, which makes the least direct gap 3.50 eV, as in HSE06. That is also its band gap.", "The transition across r²SCAN+rVV10's least direct gap, at the zone-boundary point k = (0.5, 0.5, 0), is forbidden or nearly so: its Kane energy 2|p|²/m is under 0.01 eV. The first transition at that point whose mean Kane energy is 1 eV or more lies 0.30 eV higher.", "Some polarisation reaches 1 per μm at 3.54 eV, and at 3.65 eV all of them do, a spread of 0.11 eV. The first polarisation lies at 30° from a and the last along b, 90° apart.", "Up to 11 eV, the mean ε₂, smoothed by 0.1 eV, has 6 peaks, of which the lowest in energy and the most prominent are 4.6 at 3.9 eV, 4.1 at 5.5 eV, 3.1 at 6.1 eV and 2.0 at 8.9 eV."]}, "run_times": {"this_property": ["HSE06 single point with band energies (78 atoms, 12 k-points, bands at 3 k-points): 77 s on 32 vCPUs (Intel Xeon).", "r²SCAN+rVV10 single point with independent-particle optics (78 atoms, 24 k-points, 331 bands, k·p interpolation between the k-points): 1.7 min on 16 vCPUs (Intel Xeon).", "r²SCAN+rVV10 single point with independent-particle optics (78 atoms, 24 k-points, 1 k-point for the optics, 113 empty bands): 75 s on 16 vCPUs (Intel Xeon).", "Together these used 88 vCPU-minutes."]}}